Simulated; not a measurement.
{"formula": "Rb4MgU3O12", "space_group": "Im-3m", "property": "Bader charges", "method": {"name": "r²SCAN, with Bader's analysis of the density", "program": "our DFT code", "known_error": "In our tests on over 100 crystals, our DFT code's and VASP's mean charges of an element differed by 0.01 e in the median, and by about 0.3 e at most, in perchlorates, where our DFT code's match a calculation with all the electrons."}, "notes": ["A Bader charge is not an oxidation state: in a salt it's usually smaller, and in an alloy it also counts how the atoms share the space.", "Our own script averages the atoms' charges, and gives any maximum of the density on a bond between two like atoms of a non-metal or metalloid to those atoms.", "The values leave out spin–orbit coupling.", "The remaining notes are on the crystal's structure and ground state.", "Where empty 5f levels set the gap, that in r²SCAN can be far narrower than a hybrid functional's, and we haven't tested it against measurement.", "With spin–orbit coupling a gap in r²SCAN is usually too narrow, so it needn't be nearer the real one than the gap without."], "values": {"mean_charges_e": {"Rb": 0.85, "Mg": 1.78, "U": 2.97, "O": -1.17}, "mean_basin_volumes_Å3": {"Rb": 21.8, "Mg": 5.9, "U": 14.0, "O": 14.8}}, "structure": {"cell": {"a": 8.558}, "sites": [["Rb", "8c", 0.25, 0.25, 0.25], ["Mg", "2a", 0, 0, 0], ["U", "6b", 0, 0.5, 0.5], ["O", "12d", 0.25, 0, 0.5], ["O", "12e", 0.2684, 0, 0]], "relaxed_in": "r²SCAN", "starting_structure": "a calculated one from the Alexandria database"}, "ground_state": {"method": "r²SCAN", "program": "our DFT code", "energy_above_hull_meV_per_atom": 32, "magnetic_order": "none"}, "run_times": {"this_property": ["Our DFT code, r²SCAN single point with Bader charges (20 atoms, 5×5×5 k-mesh): 41 s on 4 vCPUs (Intel Xeon)."]}}